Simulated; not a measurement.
{"formula": "CdS", "space_group": "P6_3mc", "property": "a dopant's or impurity's charge states, levels and formation energy", "of": {"defect": "interstitial Na"}, "series": ["Guests between the atoms in CdS (P6_3mc)", "Na between the atoms in different crystals"], "results": {"r²SCAN+rVV10": {"method": {"name": "r²SCAN+rVV10 supercell at one k-point, searched from several starting structures in PBEsol, corrected for its size, and set against HSE06's band edges, with the energies of the states that are stable or nearly so from a larger supercell of 96 atoms", "program": "VASP 6.6.1 for the supercells and the alignment of the band edges, and our DFT code for the host's permittivities, gap in HSE06 and competing phases, with our own scripts for the search, the relaxations and the size correction", "known_error": "As it's run here, against 10 measured levels of interstitials (all in Si or Ge), this method was 0.08 eV off on average, or 7% of the gap (18% at worst), where guessing mid-gap is 27% off. Any that it didn't find in the gap (2) count as at its edge. That passed our mark. The tests of the method as it's run here weren't blind: the calculation, and our rules for which values count, were refined after results on those cases had been seen, though nothing was fitted to them. Formation energies were checked only for 8 interstitial 3d metals in Si, and were 0.43 eV (16%) from measured ones on average, and mostly too low.", "formation_energies": "They are VASP's, all raised by 0.02 eV, which is our DFT code's difference from it on single points at a charge of +1, each with its own elements. That is because VASP's PAW files here are lighter."}, "values": {"host_band_gap_in_HSE06_eV": 2.23, "stable_charges": [1, 0], "transition_levels": [{"charges": "+1/0", "rests_on": "a hydrogen-like model with r²SCAN's band mass", "above_valence_band_eV": 2.2, "below_conduction_band_eV": 0.03, "kind": "shallow donor"}], "formation_energy_with_fermi_level_at_valence_band_top_eV": {"+1": -1.3, "0": 0.9}, "formation_energy_with_fermi_level_in_mid_gap_eV": -0.18, "growth_for_these_energies": {"favours_the_defect": "most", "chemical_potentials_from_elements_at_0_K_eV": {"Na": -1.24}, "in_equilibrium_with": ["elemental Cd", "solid Na₄Cd₃S₅ (structure by analogy)"]}}, "bader_charges": {"method": "Bader's partition of r²SCAN+rVV10's density in our DFT code, on VASP's structures and spins, in units of e. They are usually much smaller than formal charges.", "by_the_cell's_charge": {"+1": {"guest": 0.84, "nearest_neighbours": [{"element": "Cd", "count": 3, "mean_charge": 0.91, "in_the_perfect_crystal": 0.94}, {"element": "S", "count": 6, "mean_charge": -0.98, "in_the_perfect_crystal": -0.94}]}}}, "second_code": {"method": "Our DFT code repeated the stable states in r²SCAN+rVV10 as single points on VASP's structures and spins, with its own PAW files and its own energies of the elements. It then searched each for a lower electronic state, with the spin free and the atoms held. The structures, the band edges, any change in a larger supercell and any hydrogen-like estimate are taken from the first calculation, so those aren't checked.", "formation_energy_from_the_elements_in_mid_gap": {"VASP_eV": -1.45, "dft_eV": -1.43, "difference_as_percent": 1.6}, "search_by_charge": {"+1": "It found no state more than 0.05 eV lower."}}}, "HSE06": {"method": {"name": "HSE06 supercell at one k-point, with the atoms relaxed from where r²SCAN+rVV10 left them after a search in PBEsol, and corrected for its size, with r²SCAN+rVV10's changes of energy in a larger supercell of 96 atoms", "program": "Our DFT code, after the semilocal runs in VASP 6.6.1, with our own scripts for the search, the relaxations and the size correction", "known_error": "As it's run here, against 9 measured levels of interstitials (all in Si or Ge), this method was 0.13 eV off on average, or 12% of the gap (28% at worst), where guessing mid-gap is 26% off. Any that it didn't find in the gap (2) count as at its edge. That missed our pass mark, since it lacked over a fifth of the levels. It gave no value for 1 more. The tests of the method as it's run here weren't blind: the calculation, and our rules for which values count, were refined after results on those cases had been seen, though nothing was fitted to them."}, "values": {"host_band_gap_eV": 2.23, "stable_charges": [1, 0], "transition_levels": [{"charges": "+1/0", "rests_on": "a hydrogen-like model with r²SCAN's band mass", "above_valence_band_eV": 2.2, "below_conduction_band_eV": 0.03, "kind": "shallow donor"}]}}, "DD-RSH-CAM": {"method": {"name": "DD-RSH-CAM supercell at one k-point, with the atoms relaxed from where r²SCAN+rVV10 left them after a search in PBEsol, and corrected for its size, with r²SCAN+rVV10's changes of energy in a larger supercell of 96 atoms", "program": "Our DFT code, after the semilocal runs in VASP 6.6.1, with our own scripts for the search, the relaxations and the size correction", "known_error": "As it's run here, against 9 measured levels of interstitials (all in Si or Ge), this method was 0.23 eV off on average, or 20% of the gap (54% at worst), and mostly too high, where guessing mid-gap is 26% off. Any that it didn't find in the gap (2) count as at its edge. That missed our pass mark, since it lacked over a fifth of the levels. It gave no value for 1 more. The tests of the method as it's run here weren't blind: the calculation, and our rules for which values count, were refined after results on those cases had been seen, though nothing was fitted to them."}, "values": {"host_band_gap_eV": 2.81, "stable_charges": [1, 0], "transition_levels": [{"charges": "+1/0", "rests_on": "a hydrogen-like model with r²SCAN's band mass", "above_valence_band_eV": 2.78, "below_conduction_band_eV": 0.03, "kind": "shallow donor"}]}}}, "agreement": "The functionals r²SCAN+rVV10, HSE06 and DD-RSH-CAM agree that this defect can turn positive (a donor level), and that it is stable at a charge of +1 and 0. A level counts here however deep it is, and needn't dope the crystal. The one level that can be compared is (+1/0): r²SCAN+rVV10, HSE06 and DD-RSH-CAM make it shallow by the same hydrogen-like model, and differ by under 1% of the gap. These results aren't independent: the hybrids start from r²SCAN+rVV10's structures and spins, or from each other's, and try no other charge, and r²SCAN+rVV10 takes HSE06's band edges.", "formation_energy_from_the_elements_in_mid_gap": {"about": "The guest comes from its element at 0 K, and any atom that it replaces returns to its own, so no compound limits their chemical potentials. The Fermi level is in the middle of HSE06's gap, and each method has its own lowest charge there. The elements have r²SCAN's structures and magnetic orders in each method, but for weak moments and moves worth under 0.05 eV, and any change that r²SCAN found in a larger supercell is added in each. Unless it's noted otherwise, the r²SCAN and rev-vdW-DF2 values are VASP's, shifted by our DFT code's difference from it on single points in r²SCAN. The HSE06 value comes from the same code and supercells as its levels, with no dispersion forces. The rev-vdW-DF2 value comes from single points in VASP on r²SCAN's structures and spins, at each charge within 0.5 eV of the lowest in r²SCAN. HSE06's and rev-vdW-DF2's formation energies haven't been checked against measurements.", "r²SCAN+rVV10": {"program": "VASP, shifted towards our DFT code", "charge": 1, "energy_eV": -1.43}, "HSE06": {"program": "our DFT code", "charge": 1, "energy_eV": -1.14, "by_charge_with_fermi_level_at_valence_band_top_eV": {"+1": -2.25}}, "rev-vdW-DF2": {"program": "VASP, shifted towards our DFT code", "charge": 1, "energy_eV": -1.18}, "agreement": {"on_the_sign": "they agree", "spread_eV": 0.29, "spread_as_percent_of_the_mean_size": 23}}, "explaining_quantities": {"about": "These are for the first supercell, and the charges that came out stable, except those whose energy is only an estimate. Each functional relaxes from the last one's structure, and stops once it's predicted to gain under 8 meV more (16 in r²SCAN, after its first step), so distances may be a few hundredths of an Å off its own minimum, or still the last one's. One k-point can split bonds that should be equal, by as much as 6% for a soft centre in a narrow gap, and so a splitting of that size doesn't show a real distortion. A guest's move off its site may be false too. Orbitals are Kohn–Sham ones at the supercell's one k-point, which misses the band edges, and count from that functional's own valence-band top with no correction for the cell's charge, so they aren't transition levels. The nearest atoms needn't all be bonded.", "host_band_edges_on_r²SCAN+rVV10's_structure_with_the_mean_potentials_aligned": {"r²SCAN+rVV10": {"valence_band_top_eV": 0.0, "conduction_band_bottom_eV": 1.6}, "HSE06": {"valence_band_top_eV": -0.38, "conduction_band_bottom_eV": 1.85}}, "host_static_permittivity_in_r²SCAN_principal_values": [8.5, 8.5, 9.1], "r²SCAN+rVV10": {"moments_and_shares": "within VASP's atomic spheres", "by_charge": {"+1": {"no_atom_moved_in_this_functional": true, "nearest_atoms_Å": {"S": [2.72, 2.73, 2.73, 3.0, 3.01, 3.03], "Cd": [2.91, 2.92, 2.93, 3.32, 3.33, 3.33]}, "largest_move_of_a_host_atom_Å": 0.29, "the_cell's_moment_μB": 0, "highest_filled_orbital": {"eV": -0.22, "percent_on_the_guest": 0}, "lowest_empty_orbital": {"eV": 2.46, "percent_on_the_guest": 0}}}}, "HSE06": {"moments_and_shares": "Hirshfeld's and Voronoi's, in our DFT code", "by_charge": {"+1": {"no_atom_moved_in_this_functional": true, "nearest_atoms_Å": {"S": [2.72, 2.73, 2.73, 3.0, 3.01, 3.03], "Cd": [2.91, 2.92, 2.93, 3.32, 3.33, 3.33]}, "largest_move_of_a_host_atom_Å": 0.29, "the_cell's_moment_μB": 0, "highest_filled_orbital": {"eV": -0.23, "percent_on_the_guest": 0}, "lowest_empty_orbital": {"eV": 3.1, "percent_on_the_guest": 1}}}}, "DD-RSH-CAM": {"moments_and_shares": "Hirshfeld's and Voronoi's, in our DFT code", "by_charge": {"+1": {"nearest_atoms_Å": {"S": [2.71, 2.72, 2.72, 2.98, 2.99, 3.0], "Cd": [2.92, 2.92, 2.93, 3.34, 3.34, 3.34]}, "largest_move_of_a_host_atom_Å": 0.29, "the_cell's_moment_μB": 0, "highest_filled_orbital": {"eV": -0.24, "percent_on_the_guest": 0}, "lowest_empty_orbital": {"eV": 3.72, "percent_on_the_guest": 1}}}}}, "structure": {"host": {"relaxed_in": "r²SCAN+rVV10", "relaxed_by": "our DFT code", "cell": {"a": 4.144, "c": 6.736}, "sites": [["Cd", "2b", "1/3", "2/3", 0], ["S", "2b", "1/3", "2/3", 0.3768]], "starting_structure": "a measured one from the Crystallography Open Database"}, "defect_in_r²SCAN+rVV10": {"supercell_vectors_Å": [[8.287, 0.0, -6.736], [-4.144, 7.177, -6.736], [4.144, 7.177, 6.736]], "the_16_nearest_atoms_from_the_guest_by_charge_Å": {"+1": [["S", -2.04, -1.19, 1.35], ["S", 0.01, 2.38, 1.34], ["S", 2.07, -1.18, 1.34], ["Cd", -0.01, 2.63, -1.26], ["Cd", 2.27, -1.34, -1.26], ["Cd", -2.29, -1.34, -1.24], ["S", 2.01, 1.15, -1.91], ["S", -2.02, 1.15, -1.91], ["S", -0.01, -2.35, -1.91], ["Cd", -2.11, 1.23, 2.25], ["Cd", 2.13, 1.23, 2.24], ["Cd", 0.02, -2.45, 2.25], ["Cd", 4.1, 2.37, -1.12], ["Cd", -4.12, 2.35, -1.12], ["Cd", 0.0, -4.77, -1.12], ["S", -4.16, 2.41, 1.41]]}}}, "notes": {"on all the methods": ["Charges from +1 to −1 were calculated, in a supercell of 48 atoms whose images lie 10.7 Å apart. There, at one mean-value k-point, away from Γ, VASP relaxed twelve defect structures with PBEsol, and then, with r²SCAN+rVV10, the best at each charge that the defect held. A relaxation stops, often at its first step in the second functional, once it is predicted to gain under 4 meV more in the first or 8 meV in the second (16 after its first step), and that gain is counted. One that runs out of steps may have up to 50 meV left. The size correction (after Kumagai and Oba) uses a static permittivity of 8.5 to 9.1 by axis. Of the structures in PBEsol, 4 began from random places, at a charge of +1. Where PBEsol left other forms near the best there, the lowest few were relaxed in r²SCAN+rVV10 too. That stage found no clearly lower state that is counted.", "Only its likeliest places and some random ones were calculated, so a lower one may have been missed.", "A guest that takes a host atom's site, and leaves that atom between the others, can count as this defect too, but the search often misses such forms. The values aren't compared with those of the two as separate defects, which may cost less.", "Only the nearest neighbours are listed, so longer bonds may be left out.", "Every value leaves out spin–orbit coupling, which in r²SCAN+rVV10 hardly changes the host's gap.", "The host was relaxed with its symmetry kept. On a coarser k-mesh that both codes took, VASP's gap with the supercell's PAW files differs from our DFT code's in HSE06 by −0.007 eV (−0.3%), and in DD-RSH-CAM by +0.011 eV (+0.4%).", "DD-RSH-CAM's share of exact exchange comes from the electronic permittivity in r²SCAN, and wasn't made self-consistent. Fitted to the screening in the random-phase approximation on r²SCAN's bands, its inverse range is 1.25 Å⁻¹.", "The search can still miss a lower structure. In 91 settled defects of a random sample, twelve further random starting structures at each charge that they held lowered the least energy at some Fermi level by over 0.1 eV in 11, in r²SCAN's first supercell. The median of those falls was 0.4 eV (17% of the gap), and the largest 1.9 eV. Counting unstable charges too, 27 of 424 states fell by over 0.1 eV. This record's values include no such further random structures.", "To scale any error here, 0.1 eV is 4.5% of this crystal's gap in HSE06. The tests and other runs of ours that the methods' notes cite mostly used earlier builds of the programs."], "on r²SCAN+rVV10": ["Aligned by the mean electrostatic potential, HSE06's valence-band top lies 0.38 eV below r²SCAN+rVV10's, and its conduction-band bottom 0.26 eV above r²SCAN+rVV10's, whose gap is 1.60 eV with the supercell's settings. Unless it is said below, a deep level stays put while those edges move, so its depth changes by that edge's shift.", "With r²SCAN+rVV10, VASP also relaxed the states that are stable or nearly so in a larger supercell, of 96 atoms whose images lie 13.5 Å apart, and corrected them likewise. That changed their energies by +0.01 eV at +1. The results include those changes, while the structures are the first cell's. Any other charge takes the change of the nearest one that was repeated. Counting from the valence-band top, the first cell alone gave (+1/0) shallow, about 0.03 eV from the conduction-band bottom by a hydrogen-like model.", "The level (+1/0) is shallow: no deeper state of its electron was found by a search that began in PBEsol, and a hydrogen-like model with a calculated band mass of 0.17 free-electron masses binds it by roughly 0.03 eV.", "At a charge of +1, it has 6 S at 2.72 to 3.03 Å and 3 Cd at 2.92 Å.", "From its element at 0 K, whatever else that would form, it costs 1.24 eV less.", "With the Fermi level less than 1.30 eV above the valence-band top its energy is below zero, so it would form until it had pushed the Fermi level back.", "The chemical potentials rest on energies at 0 K in r²SCAN+rVV10, by our DFT code, of the elements, the host and any competing phases, each relaxed within its symmetry and searched for lower magnetic states in small cells. Those phases were picked from lists of known and predicted crystals by earlier calculations and learned potentials' estimates, so one may have been missed. Unmeasured cells that seem to be only the host with a little of the guest weren't counted.", "The potentials depend on a compound of which our lists have no measured structure. If it isn't really so stable, the defect would usually cost less."], "on HSE06": ["Our DFT code then relaxed the perfect cell and two of the defect's structures in HSE06, on the same lattice but without dispersion forces. The perfect cell's atoms hardly moved. The valence-band top and the gap of 2.23 eV are HSE06's by our DFT code for the crystal's own cell, whose atoms were relaxed likewise, but on a k-mesh and with its symmetry kept. That hardly changed the gap.", "At each structure's end our DFT code searched for a lower electronic state, with the net spin free. The atoms were held in that search, so it can miss a state that is lower only once they have moved. For the states that count it found none more than 0.03 eV lower.", "With r²SCAN+rVV10, VASP also relaxed the states that are stable or nearly so in a larger supercell, of 96 atoms whose images lie 13.5 Å apart, and corrected them likewise. That changed their energies by +0.01 eV at +1. HSE06 wasn't run in that cell, and its energies at those charges are given the same changes. Any other charge takes the change of the nearest one that was repeated.", "As the Fermi level rises through the gap, the defect's charge goes from +1 to 0. (+1/0) is shallow: no deeper state of its electron was found, and a hydrogen-like model with a calculated band mass of 0.17 free-electron masses binds it by roughly 0.03 eV. No negative state was found to be stable in the gap.", "Counting from the valence-band top, the study from r²SCAN+rVV10's energies, in the same gap, has (+1/0) shallow, about 0.03 eV from the conduction-band bottom by a hydrogen-like model.", "At a charge of +1, it has 6 S at 2.72 to 3.03 Å and 3 Cd at 2.92 Å.", "In HSE06 some of the charge is in a band at a charge of 0, so that state is left out.", "The defect's own relaxation in HSE06 gained 0.00 eV at +1.", "These further numbers aren't settled. A state at a charge of 0 isn't counted, since some of the charge is in a band. If it is counted, then by HSE06's own states, at +1 and 0, (+1/0) lies 0.61 eV inside the conduction band. The energy of so spread an electron depends on the cell. At its one k-point, the perfect crystal's lowest empty level lies 0.93 eV above the conduction-band bottom, and the electron gains up to 0.11 eV by exchange with itself.", "A shallow level's depth isn't the hybrid's own, since the model takes the mass and permittivity that the study in r²SCAN used."], "on DD-RSH-CAM": ["Our DFT code then relaxed the perfect cell and two of the defect's structures in DD-RSH-CAM, on the same lattice but without dispersion forces. The perfect cell's atoms hardly moved. The valence-band top and the gap of 2.81 eV are DD-RSH-CAM's by our DFT code for the crystal's own cell, whose atoms were relaxed likewise, but on a k-mesh and with its symmetry kept. That hardly changed the gap. DD-RSH-CAM's share of exact exchange falls from 100% at short range to 18% at long range, which is the inverse of the crystal's electronic permittivity, and is half way between at 0.4 Å.", "At each structure's end our DFT code searched for a lower electronic state, with the net spin free. The atoms were held in that search, so it can miss a state that is lower only once they have moved. For the states that count it found none more than 0.03 eV lower.", "With r²SCAN+rVV10, VASP also relaxed the states that are stable or nearly so in a larger supercell, of 96 atoms whose images lie 13.5 Å apart, and corrected them likewise. That changed their energies by +0.01 eV at +1. DD-RSH-CAM wasn't run in that cell, and its energies at those charges are given the same changes. Any other charge takes the change of the nearest one that was repeated.", "As the Fermi level rises through the gap, the defect's charge goes from +1 to 0. (+1/0) is shallow: no deeper state of its electron was found, and a hydrogen-like model with a calculated band mass of 0.17 free-electron masses binds it by roughly 0.03 eV. No negative state was found to be stable in the gap.", "Counting from the valence-band top, the study from r²SCAN+rVV10's energies, in HSE06's gap of 2.2 eV, has (+1/0) shallow, about 0.03 eV from the conduction-band bottom by a hydrogen-like model.", "At a charge of +1, it has 6 S at 2.71 to 3.00 Å and 3 Cd at 2.92 Å.", "In DD-RSH-CAM some of the charge is in a band at a charge of 0, so that state is left out.", "The defect's own relaxation in DD-RSH-CAM gained 0.00 eV at +1.", "These further numbers aren't settled. A state at a charge of 0 isn't counted, since some of the charge is in a band. If it is counted, then by DD-RSH-CAM's own states, at +1 and 0, (+1/0) lies 0.44 eV inside the conduction band. The energy of so spread an electron depends on the cell. At its one k-point, the perfect crystal's lowest empty level lies 0.98 eV above the conduction-band bottom, and the electron gains up to 0.31 eV by exchange with itself.", "A shallow level's depth isn't the hybrid's own, since the model takes the mass and permittivity that the study in r²SCAN used."]}, "run_times": ["HSE06 single point, with a search for lower states, in our DFT code (48 atoms): 164 s on 8 vCPUs (AMD EPYC).", "HSE06 relaxation, with a search for lower states, in our DFT code, 3 runs (48 to 49 atoms): 53 to 262 s each on 8 vCPUs (AMD EPYC, Intel Xeon).", "HSE06 band edges of the host in our DFT code (4 atoms): 5 s on 16 vCPUs (AMD EPYC).", "HSE06 relaxation of the host's own cell in our DFT code (4 atoms): 7 s on 8 vCPUs (AMD EPYC).", "DD-RSH-CAM single point, with a search for lower states, in our DFT code (48 atoms): 169 s on 8 vCPUs (AMD EPYC).", "DD-RSH-CAM relaxation, with a search for lower states, in our DFT code, 3 runs (48 to 49 atoms): 79 to 332 s each on 8 vCPUs (AMD EPYC, Intel Xeon).", "DD-RSH-CAM band edges of the host in our DFT code (4 atoms): 6 s on 16 vCPUs (AMD EPYC).", "DD-RSH-CAM relaxation of the host's own cell in our DFT code (4 atoms): 24 s on 8 vCPUs (Intel Xeon).", "HSE06 single point of a reference in our DFT code (1 atoms): 14 s on 8 vCPUs (AMD EPYC).", "r²SCAN+rVV10 single point, with a search for lower states, in our DFT code, 2 runs (48 to 49 atoms): 30 to 71 s each on 8 vCPUs (AMD EPYC, Intel Xeon).", "r²SCAN+rVV10 single point of a reference in our DFT code (1 atoms): 3 s on 8 vCPUs (AMD EPYC)."]}